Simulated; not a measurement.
{"formula": "C20O2I2F8", "space_group": "P2_1/c", "property": "orbital make-up of the electronic states", "method": {"name": "r²SCAN+rVV10, with Löwdin's projections of the states", "program": "our DFT code", "known_error": "In our tests on 61 crystals, our DFT code and VASP agreed within 0.05 eV on a centre and 1 point on a share nine times in ten, but another choice of orbitals often changes a share by 10 to 60% of itself, and typically moves a centre by 0.1 eV, or by 0.3 for an early metal's d and 0.7 for a metal's p."}, "notes": ["Our DFT code projects the states on free atoms' orbitals, made orthogonal by Löwdin's method, and our own script averages over energy, so counts and shares are approximate.", "A shell's centre is the mean energy of the middle 80% of its filled states, over all its element's atoms, and its marks are the means around their 10% and 90% points. Its count includes its share of the bonds, so a formally empty shell has one too.", "What a shell has below the lowest energy that is counted, as in the 2s bands of N, O and F, is left out, so its count can be short.", "Energies are from the valence-band top, and states are counted down to −12 eV. A shell may have gaps between its marks, so its centre is a mean and needn't be a level. Weight in a distant band can pull a mark far out, and the centre too.", "The shares of the highest filled and the lowest empty state are means over any states that are degenerate with them. Those within 0.3 eV can differ, since a flatter band nearby can outweigh that state.", "The rest of the states lies in shells that aren't named, such as most elements' outer s, or in no orbital, as between the atoms.", "These states are calculated without spin–orbit coupling, which would split I 5p.", "The remaining notes are on the crystal's structure and ground state.", "With spin–orbit coupling a gap in r²SCAN+rVV10 is usually too narrow, so it needn't be nearer the real one than the gap without."], "caution": "The crystal's structure or ground state is in some doubt; see the notes after the results.", "structure": {"cell": {"a": 11.1, "b": 4.5, "c": 17.266, "beta": 109.83}, "sites": [["C", "4e", 0.0016, 0.1631, 0.4341], ["C", "4e", 0.0305, 0.1588, 0.8691], ["C", "4e", 0.108, 0.6776, 0.0439], ["C", "4e", 0.1093, 0.5153, 0.975], ["C", "4e", 0.1575, 0.2403, 0.371], ["C", "4e", 0.2052, 0.0218, 0.4326], ["C", "4e", 0.2222, 0.1642, 0.8202], ["C", "4e", 0.3209, 0.6072, 0.9373], ["C", "4e", 0.3409, 0.2133, 0.3286], ["C", "4e", 0.3873, 0.5095, 0.886], ["O", "4e", 0.0327, 0.0376, 0.1737], ["I", "4e", 0.267, 0.5911, 0.6204], ["F", "4e", 0.1756, 0.5456, 0.2644], ["F", "4e", 0.378, 0.6678, 0.4863], ["F", "4e", 0.4079, 0.1953, 0.7822], ["F", "4e", 0.4976, 0.6406, 0.8926]], "relaxed_in": "r²SCAN+rVV10", "starting_structure": "a measured one from the Crystallography Open Database"}, "values": {"filled_shells": {"C 2p": {"electrons_per_atom": 2.3, "centre_eV": -5.57, "lower_mark_eV": -9.9, "upper_mark_eV": -1.0}, "O 2p": {"electrons_per_atom": 4.5, "centre_eV": -3.69, "lower_mark_eV": -6.8, "upper_mark_eV": -0.5}, "I 5p": {"electrons_per_atom": 4.8, "centre_eV": -1.35, "lower_mark_eV": -4.6, "upper_mark_eV": -0.1}, "F 2p": {"electrons_per_atom": 5.1, "centre_eV": -6.54, "lower_mark_eV": -9.5, "upper_mark_eV": -3.7}}, "shares_within_0.3_eV_of_the_valence_band_top_percent": {"I 5p": 52, "C 2p": 25, "O 2p": 18, "F 2p": 3, "the rest": 2}, "shares_within_0.3_eV_of_the_conduction_band_bottom_percent": {"C 2p": 71, "O 2p": 23, "F 2p": 3, "I 5p": 1, "the rest": 2}, "shares_of_the_highest_filled_state_percent": {"C 2p": 50, "I 5p": 42, "F 2p": 4, "O 2p": 3, "the rest": 1}, "shares_of_the_lowest_empty_state_percent": {"C 2p": 70, "O 2p": 24, "F 2p": 2, "I 5p": 1, "the rest": 2}}, "ground_state": {"method": "r²SCAN+rVV10", "program": "our DFT code", "energy_above_hull_meV_per_atom": 345, "magnetic_order": "none"}, "notes_on_the_results": {"notes": ["The remaining notes are on the crystal's structure and ground state.", "The ground state's band edges weren't searched for again with spin–orbit coupling, so its gap with that may be too wide.", "In our tests on crystals of molecules, so narrow a gap in r²SCAN+rVV10 was typically 25 to 40% narrower than HSE06's, which may itself be too narrow."]}, "run_times": {"this_property": ["Our DFT code, r²SCAN+rVV10 single point with density of states (64 atoms, 54 k-points, 312-point k-mesh for the density of states): 5.7 min on 16 vCPUs (Intel Xeon)."]}}